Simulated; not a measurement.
{"film": "amorphous In–Ga–Zn oxide (In:Ga:Zn = 2:1:3)", "defect": "one added H", "method": "Plane-wave PAW DFT in VASP 6.6.1, with the potentials In_d, Ga_d_GW, Zn, O and H, at 450 eV, in a periodic amorphous cell of about 72 metal atoms, made self-consistent at the one k-point (¼, ¼, ¼). Each run begins with a rough one in PBEsol, which in a charged cell gives a BRMIX warning, as it starts from neutral atoms. Every run is a single point at a structure that r²SCAN relaxed in our DFT code, in a cell that a learned potential had quenched. A defect's structure is a minimum from a search about one site. It needn't be the lowest there, nor its charge the stable one. The cell has one defect for about 100 O, and a uniform background cancels any charge. Its O are matched to the perfect film's by the least movement, which also names any vacant site, and a distance from the defect is from the nearest of that site and its H. r²SCAN and LAK are meta-GGAs, and HSE06 is a screened hybrid. A shift is a core electron's binding energy, as XPS sees it, less its element's mean in the perfect cell. An initial-state shift has no hole, and is that of the depth of r²SCAN's 1s level, for the metals too. A shift with the hole comes from the cost in total energy of taking an electron from one atom's O 1s, In 3d, Ga 2p or Zn 2p shell and out of the cell, while the valence electrons relax, without spin, and the atoms and the other core electrons are held. That cost less the 1s level's depth is set against its mean over eight O, or two atoms of that metal, drawn at random from the perfect cell, and the difference is added to the initial-state shift. A defect's cell is aligned with the perfect one on the levels of the half of the atoms that lie furthest from the defect. The atoms described are any hydroxyl's O, the nearest metal to any H on metal and, where electrons are trapped, the nearby metal or pair of metals whose spheres gain most s electrons in r²SCAN. Beside an H, those must also match the metals that hold the electrons in our DFT code. If that leaves no O or no metal, the most changed one is added, which is that within 4 Å whose 1s level the defect moves most, up or down. In, Ga and Zn count as bonded to O within 2.65, 2.35 and 2.5 Å, and to H within 2.45, 2.2 and 2.25, and H to O within 1.3.", "film's_making": "The film is modelled by 7 cubic, periodic and stoichiometric cells of 162 atoms, with no surface and no hydrogen of their own. A learned potential cooled each from a melt, at 10 K/ps from 1,900 to 700 K, at no pressure. 3 more of this film's cells were dropped for beginning to crystallise. r²SCAN relaxed the cells to zero pressure, though a cube keeps a shear stress of about 1 GPa, and aged them: it put a vacancy (neutral, and +2) or a proton at each O, or a hydride beside each metal atom, relaxed, undid that and relaxed again, and kept any form that was over 0.04 eV lower with no O–O or metal–metal bond. A wider search can still find lower ones. A sputtered or ALD film isn't made so, and its structure may differ.", "known_errors": "An initial-state shift can have the wrong sign beside a defect: in our first 450 or so defects, r²SCAN's hole added 0.4 to 1.0 eV at a hydroxyl, and took 0.3 to 1.0 eV from a metal with trapped electrons, 0.2 ± 0.1 from a hydride's metal and 0.1 ± 0.2 from an O beside a vacancy. Beside a charged defect that was alone, with no free carriers, the shifts would be roughly 0.2 eV higher for each positive charge and lower for each negative one, which can be 100% of them, and that isn't added. The few drawn atoms leave the zero of the shifts with a hole unsure by about 0.04 eV, or 8% of a shift of 0.5 eV. In five defects' cells, a cutoff of 600 eV or four k-points moved r²SCAN's shifts by at most 0.01 eV, or 2% of their mean size. Between gases, such shifts were within about 5% of those of PySCF with all electrons, though each metal had only two or three gases. No larger cell was tried, and no second code has repeated a film.", "lab_check": "Against hydroxyls' measured O 1s shifts in eight crystalline hydroxides and oxyhydroxides, r²SCAN's were 14% (0.16 eV) off on average, mostly too small, which passes our bar of 25%. LAK's and HSE06's were 12% off. In amorphous InGaZnO₄, ZnGa₂O₄ and ZnAl₂O₄, seven separations of O 1s from a metal's line, less the same in that metal's own oxide, were 92% (0.23 eV) off in r²SCAN, which misses that bar, though the sources themselves scatter by 0.1 to 0.3 eV. The shifts of metal–metal bonds in GaSe and InSe had the right sign and were 33% too small, but are too few for a test. No shift at a vacancy or a hydride was checked.", "series": "XPS shifts: added H atoms in amorphous In–Ga–Zn oxide (In:Ga:Zn = 2:1:3)", "cell": {"name": "cell 5, site 73", "atoms_with_no_defect": "In24 Ga12 Zn36 O90", "side_Å": 12.71, "film's_density_g/cm³": 6.06}, "charge": "+1", "hydrogen_is": "a hydroxyl", "atoms_within_4_Å_of_the_defect_or_described_below,_by_their_numbers_in_this_cell,_xyz_in_Å": "H 162: 0.00 0.00 0.00; O 117: -0.83 -0.12 0.47; O 80: -0.05 0.50 -2.34; In 13: -1.66 1.76 1.16; In 21: -0.61 -1.14 2.43; Zn 51: 1.85 0.52 -2.01; Zn 39: -2.03 -1.92 -0.27; O 108: 1.16 -1.90 1.72; O 110: 0.40 2.68 0.99; O 84: -0.71 -2.37 -1.66; O 81: 2.47 1.68 -0.57; Ga 35: -1.20 -0.90 -2.66; Zn 58: 2.16 1.78 1.37; O 79: 2.18 -1.38 -1.81; Ga 24: -1.02 2.04 -2.30; O 78: -2.75 -0.61 -1.65; O 86: 1.64 0.59 2.80; O 76: -2.20 2.31 -0.90; O 73: -1.25 0.78 3.11; O 149: -2.37 -2.02 1.63; Ga 33: 1.04 -2.79 -1.90; Ga 28: 2.53 -1.02 2.61; Zn 67: 1.12 -3.67 0.99", "about_this_form": ["The film doesn't go back once this defect is undone, so its changes include a lasting rearrangement."], "atoms": [{"line": "O 1s of atom 117", "is": "a hydroxyl's O", "neighbours_(and_how_many_O_each_metal_has)": "In at 2.16 Å (6 O), In at 2.22 Å (5 O), Zn at 2.28 Å (5 O); H at 0.964 Å", "from_the_defect_Å": 0.96, "in_the_perfect_film": "Zn at 1.99 Å (4 O), In at 2.15 Å (6 O), In at 2.19 Å (5 O), Zn at 2.23 Å (5 O)", "moved_from_there_Å": 0.29, "initial-state_shift_in_r²SCAN_eV": 0.53, "of_which_the_change_from_the_perfect_film_eV": 0.97, "shift_with_the_hole_eV": {"r²SCAN": 1.25, "LAK": 1.41, "HSE06": 1.28}}, {"line": "Zn 2p of atom 51", "is": "the most changed metal within 4 Å", "neighbours": "O at 1.93, 1.93, 1.95 and 2.07 Å; nearest metal Zn at 2.71 Å", "from_the_defect_Å": 2.78, "in_the_perfect_film": "O at 1.99, 1.99, 2.00 and 2.05 Å; nearest metal Zn at 3.10 Å", "moved_from_there_Å": 1.57, "initial-state_shift_in_r²SCAN_eV": 0.04, "of_which_the_change_from_the_perfect_film_eV": 0.17, "shift_with_the_hole_eV": {"r²SCAN": 0.06, "LAK": 0.03, "HSE06": 0.06}}], "other_atoms_within_4_Å": {"columns": "the atom (and its neighbours), its distance from the defect in Å, its initial-state shift in r²SCAN, and the change in that from the perfect film, in eV", "rows": ["O 80 (Ga2Zn) 2.39 0.64 0.39", "In 13 (6 O) 2.68 0.35 0.14", "In 21 (5 O) 2.76 -0.04 0.07", "Zn 39 (5 O) 2.81 -0.06 -0.01", "O 108 (InGaZn) 2.81 -0.05 0.00", "O 110 (In2Zn2) 2.88 0.08 0.08", "O 84 (Ga2Zn) 2.98 0.31 0.08", "O 81 (InZn3) 3.04 0.21 0.06", "Ga 35 (4 O) 3.05 0.24 0.10", "Zn 58 (4 O) 3.12 0.32 0.06", "O 79 (GaZn3) 3.15 -0.10 -0.28", "Ga 24 (4 O) 3.24 0.26 0.08", "O 78 (GaZn3) 3.26 0.28 0.07", "O 86 (InGaZn) 3.30 0.13 0.06", "O 76 (In2GaZn) 3.32 0.38 0.04", "O 73 (In3Zn) 3.45 0.28 0.02", "O 149 (InZn3) 3.52 -0.05 0.02", "Ga 33 (4 O) 3.53 -0.43 -0.11", "Ga 28 (4 O) 3.78 -0.31 0.02", "Zn 67 (4 O) 3.96 -0.58 -0.03"]}, "initial-state_shifts_in_r²SCAN_of_the_cell's_89_O_other_than_a_hydroxyl's": {"mean_change_from_the_perfect_film_of_the_11_within_4_Å_eV": 0.05, "greatest_eV": {"here": 0.68, "at_the_same_sites_in_the_perfect_film": 0.69}, "number_over_+0.8_eV": {"here": 0, "at_the_same_sites_in_the_perfect_film": 0}}, "rough_addition_to_the_shifts_beside_the_defect_if_it_were_alone,_with_no_background_or_free_carriers,_as_a_point_charge_in_the_film's_calculated_static_permittivity_eV": 0.18, "mean_seconds_for_one_hole_on_16_vCPUs,_with_the_last_two_starting_from_r²SCAN's_orbitals": {"the start in PBEsol": 216, "r²SCAN": 390, "LAK": 452, "HSE06": 2256}, "run_times": ["r²SCAN ground state, with core levels and field gradients, in VASP, 2 runs (162 to 163 atoms): 600 to 627 s each on 16 vCPUs (AMD EPYC).", "single points with a core hole in r²SCAN, then LAK, then HSE06, in VASP, 2 runs (163 atoms): 3,122 to 3,511 s each on 16 vCPUs (Intel Xeon).", "LAK ground state, with core levels and field gradients, in VASP (163 atoms): 925 s on 16 vCPUs (AMD EPYC).", "HSE06 ground state, with core levels and field gradients, in VASP (163 atoms): 3,219 s on 16 vCPUs (Intel Xeon)."]}